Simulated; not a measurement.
{"formula": "Ba3SrN2F2", "space_group": "Cm", "property": "Bader charges", "method": {"name": "r²SCAN, with Bader's analysis of the density", "program": "our DFT code", "known_error": "In our tests on over 100 crystals, our DFT code's and VASP's mean charges of an element differed by 0.01 e in the median, and by about 0.3 e at most, in perchlorates, where our DFT code's match a calculation with all the electrons."}, "notes": ["Sites are numbered by element in the order of the structure's list, and are given only where an element's atoms differ by 0.05 e or more.", "A Bader charge is not an oxidation state: in a salt it's usually smaller, and in an alloy it also counts how the atoms share the space.", "Our own script averages the atoms' charges, and gives any maximum of the density on a bond between two like atoms of a non-metal or metalloid to those atoms.", "The remaining notes are on the crystal's structure and ground state.", "The gap in r²SCAN is typically 20 to 30% too narrow, by our tests."], "values": {"mean_charges_e": {"Ba": 1.35, "Sr": 1.51, "N": -1.88, "F": -0.9}, "charges_of_unlike_sites_e": {"Ba1": 1.3, "Ba2": 1.38, "Ba3": 1.37}, "mean_basin_volumes_Å3": {"Ba": 27.1, "Sr": 18.6, "N": 20.5, "F": 17.0}}, "structure": {"cell": {"a": 13.252, "b": 3.918, "c": 6.832, "beta": 99.78}, "sites": [["Ba", "2a", 0, 0, 0], ["Ba", "2a", 0.2276, 0, 0.7363], ["Ba", "2a", 0.4973, 0, 0.4917], ["Sr", "2a", 0.7211, 0, 0.2358], ["N", "2a", 0.1115, 0, 0.3585], ["N", "2a", 0.6103, 0, 0.8665], ["F", "2a", 0.3428, 0, 0.1334], ["F", "2a", 0.8486, 0, 0.5698]], "relaxed_in": "r²SCAN", "starting_structure": "a calculated one, made by putting other elements into a structure from the Materials Project or the Crystallography Open Database and relaxing it with the learned potential PET-OMat"}, "ground_state": {"method": "r²SCAN", "program": "our DFT code", "energy_above_hull_meV_per_atom": 3, "magnetic_order": "none"}, "run_times": {"this_property": ["Our DFT code, r²SCAN single point with Bader charges (8 atoms, 240 k-points): 24 s on 4 vCPUs (AMD EPYC)."]}}